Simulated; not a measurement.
{"formula": "K2YNpO6", "space_group": "Fm-3m", "property": "Bader charges", "method": {"name": "r²SCAN, with Bader's analysis of the density", "program": "our DFT code", "known_error": "In our tests on over 100 crystals, our DFT code's and VASP's mean charges of an element differed by 0.01 e in the median, and by about 0.3 e at most, in perchlorates, where our DFT code's match a calculation with all the electrons."}, "notes": ["A Bader charge is not an oxidation state: in a salt it's usually smaller, and in an alloy it also counts how the atoms share the space.", "Our own script averages the atoms' charges, and gives any maximum of the density on a bond between two like atoms of a non-metal or metalloid to those atoms.", "The values leave out spin–orbit coupling.", "The remaining notes are on the crystal's structure and ground state.", "Where empty 5f levels set the gap, that in r²SCAN can be far narrower than a hybrid functional's, and we haven't tested it against measurement.", "With spin–orbit coupling a gap in r²SCAN is usually too narrow, so it needn't be nearer the real one than the gap without."], "values": {"mean_charges_e": {"K": 0.86, "Y": 2.26, "Np": 2.94, "O": -1.15}, "mean_basin_volumes_Å3": {"K": 18.3, "Y": 12.4, "Np": 13.0, "O": 15.4}}, "structure": {"cell": {"a": 8.521}, "sites": [["K", "8c", 0.25, 0.25, 0.25], ["Y", "4a", 0, 0, 0], ["Np", "4b", 0.5, 0.5, 0.5], ["O", "24e", 0.2636, 0, 0]], "relaxed_in": "r²SCAN", "starting_structure": "a calculated one from the Alexandria database"}, "ground_state": {"method": "r²SCAN", "program": "our DFT code", "energy_above_hull_meV_per_atom": 10, "magnetic_order": "none"}, "run_times": {"this_property": ["Our DFT code, r²SCAN single point with Bader charges (10 atoms, 6×6×6 k-mesh): 4 s on 4 vCPUs (AMD EPYC)."]}}